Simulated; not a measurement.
{"formula": "C4H6AgN3", "space_group": "Pna2_1", "property": "orbital make-up of the electronic states", "method": {"name": "r²SCAN+rVV10, with Löwdin's projections of the states", "program": "our DFT code", "known_error": "In our tests on 61 crystals, our DFT code and VASP agreed within 0.05 eV on a centre and 1 point on a share nine times in ten, but another choice of orbitals often changes a share by 10 to 60% of itself, and typically moves a centre by 0.1 eV, or by 0.3 for an early metal's d and 0.7 for a metal's p."}, "notes": ["Our DFT code projects the states on free atoms' orbitals, made orthogonal by Löwdin's method, and our own script averages over energy, so counts and shares are approximate.", "A shell's centre is the mean energy of the middle 80% of its filled states, over all its element's atoms, and its marks are the means around their 10% and 90% points. Its count includes its share of the bonds, so a formally empty shell has one too.", "Energies are from the valence-band top, and states are counted down to −12 eV. A shell may have gaps between its marks, so its centre is a mean and needn't be a level. Weight in a distant band can pull a mark far out, and the centre too.", "The shares of the highest filled and the lowest empty state are means over any states that are degenerate with them. Those within 0.3 eV can differ, since a flatter band nearby can outweigh that state.", "The remaining notes are on the crystal's structure and ground state.", "Another structure of this formula may hold other molecules, as an isomer does, and then isn't a form of the same compound.", "The gap in r²SCAN+rVV10 is typically 20 to 30% too narrow, by our tests."], "caution": "Some of these results are doubtful; see the notes after them.", "values": {"filled_shells": {"Ag 4d": {"electrons_per_atom": 9.8, "centre_eV": -2.45, "lower_mark_eV": -4.2, "upper_mark_eV": -0.9}, "C 2p": {"electrons_per_atom": 2.8, "centre_eV": -5.46, "lower_mark_eV": -9.9, "upper_mark_eV": -2.1}, "N 2p": {"electrons_per_atom": 3.6, "centre_eV": -4.74, "lower_mark_eV": -10.1, "upper_mark_eV": -1.2}, "H 1s": {"electrons_per_atom": 0.7, "centre_eV": -5.9, "lower_mark_eV": -11.1, "upper_mark_eV": -3.5}}, "shares_within_0.3_eV_of_the_valence_band_top_percent": {"Ag 4d": 46, "N 2p": 33, "C 2p": 4, "the rest": 17}, "shares_within_0.3_eV_of_the_conduction_band_bottom_percent": {"N 2p": 15, "C 2p": 13, "H 1s": 11, "Ag 4d": 4, "the rest": 58}, "shares_of_the_highest_filled_state_percent": {"Ag 4d": 49, "N 2p": 35, "C 2p": 2, "the rest": 13}, "shares_of_the_lowest_empty_state_percent": {"Ag 4d": 9, "N 2p": 8, "C 2p": 6, "H 1s": 5, "the rest": 71}}, "structure": {"cell": {"a": 6.796, "b": 8.207, "c": 9.495}, "sites": [["Ag", "4a", 0.1998, 0.22, 0], ["C", "4a", 0.0011, 0.0743, 0.2705], ["C", "4a", -0.0042, 0.3403, 0.573], ["C", "4a", 0.0048, 0.452, 0.7019], ["C", "4a", 0.2083, 0.4811, 0.7524], ["N", "4a", 0.0164, 0.9618, 0.369], ["N", "4a", 0.1684, 0.0916, 0.195], ["N", "4a", 0.2039, 0.9018, 0.3572], ["H", "4a", 0.0595, 0.4293, 0.175], ["H", "4a", 0.0831, 0.5996, 0.2875], ["H", "4a", 0.0355, 0.2155, 0.6007], ["H", "4a", 0.0971, 0.3824, 0.4911], ["H", "4a", 0.1298, 0.8539, 0.7529], ["H", "4a", 0.1521, 0.6605, 0.0288]], "relaxed_in": "r²SCAN+rVV10", "starting_structure": "a measured one from the Crystallography Open Database"}, "ground_state": {"method": "r²SCAN+rVV10", "program": "our DFT code", "energy_above_hull_meV_per_atom": 195, "magnetic_order": "none"}, "notes_on_the_results": {"notes": ["What a shell has below the lowest energy that is counted, as in the 2s bands of N, O and F, is left out, so its count can be short. That limit may run through a band here, so the marks and centres of N 2p and H 1s may depend on it.", "The rest of the states lies in shells that aren't named, such as most elements' outer s, or in no orbital, as between the atoms. At the conduction-band bottom it is so large that the named shells are a poor description. Most metals' empty p shells aren't projected on, so their neighbours' counts and shares take in part of that weight.", "The remaining notes are on the crystal's structure and ground state.", "Its volume ends 5% smaller than in the measured structure from which it began.", "Another structure of this formula, a measured one (COD 7200314) in space group I-42d, lies 16 meV per atom below the crystal."]}, "run_times": {"this_property": ["Our DFT code, r²SCAN+rVV10 single point with density of states (56 atoms, 36 k-points, 336-point k-mesh for the density of states): 2.2 min on 16 vCPUs (AMD EPYC)."]}}